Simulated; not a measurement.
{"formula": "BeZnSn2As4", "space_group": "I-4", "property": "electric field gradients and quadrupole couplings", "method": {"name": "r²SCAN", "program": "dft", "known_error": "In our tests on 74 crystals, 83 quadrupole couplings of various elements lay typically 10% from the measured ones, and within 25% four times in five, though small ones can be far off."}, "notes": ["The gradients are for atoms at rest. Vzz is the tensor's principal value of largest size. A coupling is the size of eQVzz/h, for the isotope's tabulated quadrupole moment Q (Stone, IAEA, INDC(NDS)-0833, 2021). A site's number counts its element's sites in the structure's order.", "Spin–orbit coupling is left out, which can move the gradients at and beside Sn. In our tests it moved some heavy elements' by next to nothing, and Bi's in Bi₂Se₃ by over half.", "The remaining notes are on the crystal's structure and ground state.", "With spin–orbit coupling a gap in r²SCAN is usually too narrow, so it needn't be nearer the real one than the gap without."], "values": {"sites": {"Be": {"Vzz_1e21_V_per_m2": -0.026, "asymmetry": 0.0, "isotope": "9Be", "quadrupole_coupling_size_MHz": 0.033, "highest_NQR_line_MHz": 0.017}, "Zn": {"Vzz_1e21_V_per_m2": -0.95, "asymmetry": 0.0, "isotope": "67Zn", "quadrupole_coupling_size_MHz": 2.8, "highest_NQR_line_MHz": 0.84}, "Sn1": {"Vzz_1e21_V_per_m2": 2.86, "asymmetry": 0.0}, "Sn2": {"Vzz_1e21_V_per_m2": -1.06, "asymmetry": 0.0}, "As": {"Vzz_1e21_V_per_m2": -17.9, "asymmetry": 0.56, "Vzz_axis": "at 33° to its shortest bond (to Be)", "isotope": "75As", "quadrupole_coupling_size_MHz": 135, "highest_NQR_line_MHz": 70.9}}}, "structure": {"cell": {"a": 5.73, "c": 11.554}, "sites": [["Be", "2a", 0, 0, 0], ["Zn", "2c", 0, 0.5, 0.25], ["Sn", "2b", 0, 0, 0.5], ["Sn", "2d", 0, 0.5, 0.75], ["As", "8g", 0.2119, 0.2363, 0.1197]], "relaxed_in": "r²SCAN", "starting_structure": "a calculated one from the Open Quantum Materials Database"}, "ground_state": {"method": "r²SCAN", "program": "dft", "energy_above_hull_meV_per_atom": 5, "magnetic_order": "none"}, "notes_on_the_results": {"notes": ["By Löwdin's projections, As's p orbital along the axis of Vzz holds 1.48 electrons, and the two across it 1.16 each on average. These counts move charge from anions to cations, so they compare only between sites with like neighbours, and to about 0.03 electron. They can explain a change of tens of percent in a gradient, but no smaller one.", "The remaining notes are on the crystal's structure and ground state.", "At its size, the gap in r²SCAN is typically 20 to 40% too narrow, by our tests, and can be under half the real one."]}, "run_times": {"this_property": ["r²SCAN single point with electric field gradients (8 atoms, 200 k-points): 14 s on 4 vCPUs (Intel Xeon).", "r²SCAN single point (8 atoms, 200 k-points): 19 s on 4 vCPUs (Intel Xeon).", "Together these used 2.2 vCPU-minutes."]}}